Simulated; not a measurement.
{"formula": "KNp2Se6", "space_group": "Immm", "property": "electric field gradients and quadrupole couplings", "method": {"name": "r²SCAN+rVV10", "program": "dft", "known_error": "In our tests on 74 crystals, none a known magnet or with a U, 83 quadrupole couplings lay typically 10% from the measured ones, but small ones can be far off, and in four salts with nearly degenerate d orbitals Fe's Mössbauer splittings were mostly 1.6 to 3 times too large."}, "notes": ["The gradients are for atoms at rest. Vzz is the tensor's principal value of largest size. A coupling is the size of eQVzz/h, for the isotope's tabulated quadrupole moment Q (Stone, IAEA, INDC(NDS)-0833, 2021). A site's number counts its element's sites in the structure's order.", "Spin–orbit coupling is left out, which can move the gradients at and beside Np. In our tests it moved some heavy elements' by next to nothing, and Bi's in Bi₂Se₃ by over half.", "The gradients are those of the magnetic state, whose order, uneven filling of the orbitals or slight distortion can give a site a gradient or an asymmetry that the structure's symmetry forbids. Where it makes a site's atoms differ, the largest is given. An NQR line leaves out the hyperfine field of that order, which would split it.", "The remaining notes are on the crystal's structure and ground state.", "A partly filled 5f shell has several states in r²SCAN, and a calculation can end in one that is up to 0.1 eV per atom above the lowest, with another gap and another ranking of the magnetic orders.", "The ground state's moments on neptunium are the spins alone, without the orbital moments that spin–orbit coupling brings. The real moments on neptunium, and their order, may be quite different, or they may vanish.", "r²SCAN puts the filled 5f levels of neptunium too high and the empty ones too low, which can close a gap, and then makes its magnetic order unreliable.", "r²SCAN+rVV10 can give a metal moments that are too large, or that the real one lacks, and can choose the wrong order."], "caution": "Some of these results are doubtful; see the notes after them.", "structure": {"cell": {"a": 4.155, "b": 5.699, "c": 21.172}, "sites": [["K", "2a", 0, 0, 0], ["Np", "4j", 0.5, 0, 0.3162], ["Se", "4i", 0, 0, 0.2205], ["Se", "8l", 0, 0.2081, 0.4]], "relaxed_in": "r²SCAN+rVV10", "starting_structure": "a measured one from the Crystallography Open Database"}, "values": {"sites": {"K": {"Vzz_1e21_V_per_m2": 0.25, "asymmetry": 0.8, "Vzz_axis": "at 67° to its shortest bond (to Se)", "isotope": "39K", "quadrupole_coupling_size_MHz": 0.361, "highest_NQR_line_MHz": 0.199}, "Np": {"Vzz_1e21_V_per_m2": null}, "Se1": {"Vzz_1e21_V_per_m2": 1.63, "asymmetry": 0.71}, "Se2": {"Vzz_1e21_V_per_m2": 55.4, "asymmetry": 0.06}}}, "ground_state": {"method": "r²SCAN+rVV10", "program": "dft", "energy_above_hull_meV_per_atom": 0, "magnetic_order": "ferromagnetic", "kind_of_order_is_decided_in_this_method": false}, "notes_on_the_results": {"notes": ["In 10²¹ V/m², Vzz comes out as +10.9 (asymmetry 0.24) at Np. That isn't given as a value, since the f shell may be partly filled, and this calculation can't be relied on for which of its orbitals are filled.", "At Se1 and Se2, a coarser mesh of k-points may change the gradient by up to a quarter, or by 0.04 × 10²¹ V/m² where it is small.", "The remaining notes are on the crystal's structure and ground state.", "The magnetic order is undecided, since an order that lay near or below parallel spins in rougher runs has no final run on this structure.", "A distortion to a lower symmetry shifts atoms by up to 0.03 Å, which is averaged out in the structure that is given."]}, "run_times": {"this_property": ["r²SCAN+rVV10 single point with electric field gradients, 2 runs (18 atoms, spin-polarised): 7.1 min (192 k-points) and 9.6 min (450 k-points) on 16 vCPUs (AMD EPYC)."]}}